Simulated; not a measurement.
{"formula": "La2Ni3AuSb4", "space_group": "P-4m2", "property": "Mössbauer parameters", "of": {"nucleus": "197Au"}, "method": {"name": "r²SCAN", "program": "dft", "known_error": "Those of linear gold(I) were 11 to 38% too small, and those of square-planar gold(III) up to 1.9 mm/s off, most of all where the measured one is near zero."}, "notes": ["Spin–orbit coupling is left out, which can move the gradients at and beside Au and Sb. In our tests it moved some heavy elements' by next to nothing, and Bi's in Bi₂Se₃ by over half."], "values": {"sites": {"Au": {"isomer_shift_mm_per_s": null, "quadrupole_splitting_mm_per_s": -0.59, "Vzz_1e21_V_per_m2": -5.57, "asymmetry": 0, "Vzz_axis": "along c"}}}, "structure": {"cell": {"a": 4.591, "c": 10.117}, "sites": [["La", "2g", 0, 0.5, 0.2475], ["Ni", "1a", 0, 0, 0], ["Ni", "2g", 0, 0.5, 0.6125], ["Au", "1b", 0.5, 0.5, 0], ["Sb", "1c", 0.5, 0.5, 0.5], ["Sb", "1d", 0, 0, 0.5], ["Sb", "2g", 0, 0.5, 0.8599]], "relaxed_in": "r²SCAN", "starting_structure": "a calculated one from the Alexandria database"}, "ground_state": {"method": "r²SCAN", "program": "dft", "energy_above_hull_meV_per_atom": 57, "magnetic_order": "none"}, "notes_on_the_results": {"notes": ["The parameters are for atoms at rest. Velocities are for the γ ray of 77.3 keV. The splitting has the sign of eQVzz, for the ground level's tabulated quadrupole moment Q of +547 mb (Stone, IAEA, INDC(NDS)-0833, 2021).", "At Au the isomer shift comes out as +1.90 mm/s.", "By Löwdin's projections in the DFT code, Au's d orbitals hold 9.63 electrons, and dxy + dx²−y² − (dxz + dyz)/2 − dz² is +0.02, with z along the axis of Vzz. These counts move charge from anions to cations, so they compare only between sites with like neighbours, and to about 0.03 electron. A positive imbalance makes Vzz more positive, but uneven p orbitals, which aren't counted, often outweigh it.", "The isomer shift is against a source in Pt, from the density at the nucleus by a straight line that is fitted to the measured shifts of 12 sites. It misses those by nearly a fifth of their range, so the shift isn't given as a value."]}, "run_times": {"this_property": ["r²SCAN single point with electric field gradients (10 atoms, 1,960 k-points): 82 s on 4 vCPUs (Intel Xeon).", "r²SCAN single point with electric field gradients on a coarser k-mesh as a check (10 atoms, 968 k-points): 4.8 min on 4 vCPUs (Intel Xeon).", "r²SCAN single point (10 atoms, 432 k-points): 62 s on 4 vCPUs (AMD EPYC).", "Together these used 29 vCPU-minutes."]}}